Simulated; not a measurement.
{"formula": "ReP2H8Br6", "space_group": "Fm-3m", "property": "electric field gradients and quadrupole couplings", "method": {"name": "r²SCAN+rVV10", "program": "dft", "known_error": "In our tests on 74 crystals, none a known magnet or with a U, 83 quadrupole couplings lay typically 10% from the measured ones, but small ones can be far off, and in four salts with nearly degenerate d orbitals Fe's Mössbauer splittings were mostly 1.6 to 3 times too large."}, "notes": ["The gradients are for atoms at rest. Vzz is the tensor's principal value of largest size. A coupling is the size of eQVzz/h, for the isotope's tabulated quadrupole moment Q (Stone, IAEA, INDC(NDS)-0833, 2021).", "Spin–orbit coupling is left out, which can move the gradients at and beside Re. In our tests it moved some heavy elements' by next to nothing, and Bi's in Bi₂Se₃ by over half.", "The gradients are those of the magnetic state, whose order, uneven filling of the orbitals or slight distortion can give a site a gradient or an asymmetry that the structure's symmetry forbids. Where it makes a site's atoms differ, the largest is given. An NQR line leaves out the hyperfine field of that order, which would split it.", "Our tests had no ²H.", "The remaining notes are on the crystal's structure and ground state.", "Without a U, the gap in r²SCAN+rVV10 of a compound with moments on an open d shell can be several times too narrow.", "With spin–orbit coupling a gap in r²SCAN+rVV10 is usually too narrow, so it needn't be nearer the real one than the gap without.", "The magnetic orders were compared without spin–orbit coupling, which is strong on Re, and can change which is lowest.", "r²SCAN+rVV10 can choose the wrong magnetic order, or give one to a crystal that really has none."], "caution": "The crystal's structure or ground state is in some doubt; see the notes after the results.", "values": {"sites": {"Re": {"Vzz_1e21_V_per_m2": null}, "P": {"Vzz_1e21_V_per_m2": 0.01, "asymmetry": 0.0}, "H": {"Vzz_1e21_V_per_m2": 1.69, "asymmetry": 0.0, "isotope": "2H", "quadrupole_coupling_size_MHz": 0.116, "highest_NQR_line_MHz": 0.087}, "Br": {"Vzz_1e21_V_per_m2": 32.7, "asymmetry": 0.0, "Vzz_axis": "along ⟨100⟩ (towards a neighbouring Re)", "isotope": "79Br", "quadrupole_coupling_size_MHz": 244, "highest_NQR_line_MHz": 122}}}, "structure": {"cell": {"a": 10.841}, "sites": [["Re", "4a", 0, 0, 0], ["P", "8c", 0.25, 0.25, 0.25], ["H", "32f", 0.3244, 0.3244, 0.3244], ["Br", "24e", 0.2328, 0, 0]], "relaxed_in": "r²SCAN+rVV10", "starting_structure": "a calculated one, made by putting other elements into a structure from the Materials Project or the Crystallography Open Database and relaxing it with the learned potential PET-OMat"}, "ground_state": {"method": "r²SCAN+rVV10", "program": "dft", "energy_above_hull_meV_per_atom": 0, "magnetic_order": "antiferromagnetic"}, "notes_on_the_results": {"notes": ["In 10²¹ V/m², Vzz comes out as −0.1 (asymmetry 0.00) at Re. That isn't given as a value, since this run lacks the harder PAW data that we use for that element.", "Among the atoms of Br, Vzz lies along 3 different directions.", "By Löwdin's projections, Br's p orbital along the axis of Vzz holds 1.62 electrons, and the two across it 1.91 each on average. These counts move charge from anions to cations, so they compare only between sites with like neighbours, and to about 0.03 electron. In our tests such counts followed large changes of a gradient, but not always those of about 10%.", "The remaining notes are on the crystal's structure and ground state.", "In its magnetic order, a distortion strains the crystal by up to 0.3%, which is averaged out in the structure that is given."]}, "run_times": {"this_property": ["r²SCAN+rVV10 single point with electric field gradients (34 atoms, 64 k-points, spin-polarised): 14 s on 16 vCPUs (Intel Xeon).", "r²SCAN+rVV10 single point (34 atoms, 64 k-points, spin-polarised): 20 s on 16 vCPUs (Intel Xeon).", "Together these used 9.1 vCPU-minutes."]}}